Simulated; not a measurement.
{"formula": "PtZn2Ga", "space_group": "P6_3/mmc", "property": "electric field gradients and quadrupole couplings", "method": {"name": "r²SCAN", "program": "dft", "known_error": "These runs use's own PAW data, which differ from the ground state's."}, "notes": ["The gradients are for atoms at rest. Vzz is the tensor's principal value of largest size. A coupling is the size of eQVzz/h, for the isotope's tabulated quadrupole moment Q (Stone, IAEA, INDC(NDS)-0833, 2021).", "Spin–orbit coupling is left out, which can move the gradients at and beside Pt. In our tests it moved some heavy elements' by next to nothing, and Bi's in Bi₂Se₃ by over half.", "We haven't compared a gradient at Pt with measurement, so the known error doesn't cover it."], "caution": "Some of these results are doubtful; see the notes after them.", "structure": {"cell": {"a": 4.242, "c": 8.019}, "sites": [["Pt", "2c", "1/3", "2/3", 0.25], ["Zn", "4f", "1/3", "2/3", 0.5755], ["Ga", "2b", 0, 0, 0.25]], "relaxed_in": "r²SCAN", "starting_structure": "a calculated one from the Alexandria database"}, "values": {"sites": {"Pt": {"Vzz_1e21_V_per_m2": -10.3, "asymmetry": 0.0, "Vzz_axis": "along c (towards a neighbouring Zn)"}, "Zn": {"Vzz_1e21_V_per_m2": -3.79, "asymmetry": 0.0, "isotope": "67Zn", "quadrupole_coupling_size_MHz": 11.2, "highest_NQR_line_MHz": 3.35}, "Ga": {"Vzz_1e21_V_per_m2": 16.8, "asymmetry": 0.0, "isotope": "69Ga", "quadrupole_coupling_size_MHz": 69.3, "highest_NQR_line_MHz": 34.6}}}, "ground_state": {"method": "r²SCAN", "program": "dft", "energy_above_hull_meV_per_atom": 2, "magnetic_order": "none"}, "notes_on_the_results": {"notes": ["At Pt, a coarser mesh of k-points changes the gradient by 7%.", "By Löwdin's projections in the DFT code, Pt's d orbitals hold 9.17 electrons, and dxy + dx²−y² − (dxz + dyz)/2 − dz² is −0.07, with z along the axis of Vzz. These counts move charge from anions to cations, so they compare only between sites with like neighbours, and to about 0.03 electron. A positive imbalance makes Vzz more positive, but uneven p orbitals, which aren't counted, often outweigh it.", "The gradient at Pt is what is left of large parts that cancel.", "At Zn and Ga, a coarser mesh of k-points may change the gradient by up to a quarter, or by 0.04 × 10²¹ V/m² where it is small."]}, "run_times": {"this_property": ["r²SCAN single point with electric field gradients (8 atoms, 3,610 k-points): 66 s on 4 vCPUs (Intel Xeon).", "r²SCAN single point with electric field gradients on a coarser k-mesh as a check (8 atoms, 1,800 k-points): 7 s on 4 vCPUs (AMD EPYC).", "r²SCAN single point (8 atoms, 864 k-points): 20 s on 4 vCPUs (AMD EPYC).", "Together these used 6.2 vCPU-minutes."]}}